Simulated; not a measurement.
{"formula": "Cu2HgSnTe2Se2", "space_group": "C2", "property": "lattice thermal conductivity", "of": {"temperature_K": 600}, "method": {"name": "the phonons' Boltzmann equation with three-phonon, four-phonon and isotope scattering but none by electrons, and wave-like tunnelling between branches, on forces from r²SCAN+rVV10", "program": "The DFT code, phono3py 4.13 and FourPhonon 1.3, with our own scripts for the force constants", "known_error": "In our tests near 300 K, some in PBEsol, crystals that were too anharmonic for this method or had imaginary modes came out at 0.3 to 4 times the measured value."}, "notes": ["Te and Se are ordered here on sites with like surroundings, over which a real sample may mix them at random. The conductivity is the ordered model's. Scattering by disorder is left out, so the disordered alloy's may be several times lower, above all where it mixes unlike masses.", "The supercells' electrons are smeared by 0.2 eV, which weakens any anomaly that comes from the Fermi surface.", "Wavevectors q are in the reciprocal axes of the conventional cell.", "The values leave out spin–orbit coupling.", "The remaining notes are on the crystal's structure and ground state.", "r²SCAN+rVV10 puts Cu's and Ag's filled d levels too high, so such a compound's gap is typically 0.6 to 1.1 eV too narrow, and can close."], "caution": "Some of these results are doubtful; see the notes after them.", "structure": {"cell": {"a": 13.254, "b": 6.028, "c": 6.018, "beta": 116.4}, "sites": [["Cu", "4c", 0.2499, 0, 0.2766], ["Hg", "2a", 0, 0.4976, 0], ["Sn", "2b", 0, 0.0284, 0.5], ["Te", "4c", 0.1451, 0.7609, 0.8873], ["Se", "4c", 0.14, 0.2514, 0.3918]], "relaxed_in": "r²SCAN+rVV10", "starting_structure": "a calculated one from the Open Quantum Materials Database"}, "values": {"conductivity_W_per_m_K": null}, "ground_state": {"method": "r²SCAN+rVV10", "program": "dft", "energy_above_hull_meV_per_atom": 23, "magnetic_order": "none"}, "notes_on_the_results": {"notes": ["The conductivity isn't settled, since in displacements as large as thermal motion's at 600 K the cubic forces are 34.1% of the harmonic ones, and we trust force constants of the lattice at rest only up to 30%. The fitted force constants give no imaginary phonon.", "Its phonons' widths are on average 8.6% of their frequencies, where we trust this perturbation theory only up to 8%. Without four-phonon scattering, whose calculated rates are unsure once they are so high, the mean width would be 4.9%. The solution itself came to 0.84 W/(m K), as a mean over directions. That and the figures below may be far off, and count as no values. In our tests, crystals that were too anharmonic mostly came out at 0.4 to 0.9 times their measured conductivities, but CuI at 4 times. The force constants were fitted to the forces in 178 randomly displaced supercells, without the long-range forces of Born charges, which need a gap.", "By direction, the solution came to 0.76 W/(m K) along a, 0.92 along b and 0.90 along c, and its principal values are 0.68, 0.91 and 0.92. The lowest lies 10° from the normal to b and c.", "In r²SCAN+rVV10 the crystal has no gap, or one of under 0.1 eV. Heat that electrons carry, which is most of a good metal's, is left out, and so is their scattering of phonons. In our test, InAs, InSb and black phosphorus, whose calculated gaps are under 0.1 eV, came within 13% of their measured conductivities. Cu, TiC and θ-TaN came within 15% of the lattice's part in published calculations that have that scattering, but W was 4 times as high. Al was about 2 to 3.5 times as high as published even without it. TiN, HfN, TaC and NbC, which were checked for their high values, were 4 to 9 times as high as published lattice parts.", "The heat capacity is 1.53 MJ/(m³ K). In displacements as large as classical thermal motion's, the cubic forces are 34% of the harmonic ones. The strongest bonds set that figure, which says little of a loosely held atom. Over all the modes, most of which carry little heat, the phonons' widths are on average 8.6% of their frequencies, and would be 4.9% without four-phonon scattering. Four-phonon collisions make 36% of the scattering of those that carry the heat.", "Half of the heat is carried by phonons below 20 cm⁻¹, and nine tenths below 77, in a spectrum that reaches 223. Half is carried by free paths of over 27 nm, in modes that hold 0.36% of the heat capacity. Half is carried by phonons that are faster than 1.7 km/s, and half by those that live longer than 17 ps. These medians follow whichever modes still carry the heat, so more scattering can raise them.", "By frequency, in steps of 10 cm⁻¹ from zero, the shares of the heat are 12, 38, 17, 4, 7, 5, 4, 4 and 4%, with 5% above 90. By branch, counted from the lowest at each wavevector, the first 6 carry 31, 25, 13, 4, 5 and 3%, and the other 18 together 19%.", "These are the 8 modes with the largest shares of the heat on this mesh of 1,210 wavevectors, each with its number of equivalent wavevectors, its frequency, speed and lifetime, and their joint share: branch 1 at q = (0, 1/11, 0), ×2, 10 cm⁻¹, 1.9 km/s, 140 ps, 4.1%; branch 3 at q = (1/5, 0, 0), ×2, 19 cm⁻¹, 3.2 km/s, 40 ps, 3.4%; branch 1 at q = (1/5, 0, −1/11), ×2, 8 cm⁻¹, 1.7 km/s, 140 ps, 3.3%; branch 2 at q = (0, 1/11, 0), ×2, 10 cm⁻¹, 1.9 km/s, 110 ps, 2.9%; branch 1 at q = (0, 0, 1/11), ×2, 8 cm⁻¹, 1.8 km/s, 91 ps, 2.5%; branch 2 at q = (0, 1/11, 1/11), ×4, 13 cm⁻¹, 1.9 km/s, 52 ps, 2.5%; branch 2 at q = (1/5, 1/11, −1/11), ×4, 13 cm⁻¹, 1.8 km/s, 53 ps, 2.4%; branch 1 at q = (1/5, 1/11, 0), ×4, 10 cm⁻¹, 1.3 km/s, 98 ps, 2.3%. The modes nearest Γ also stand for the longer waves that the mesh misses, so their shares, and those of the lowest frequencies, depend on the mesh. The four-phonon rates are sampled at random, so the lifetime and share of a mode that is scattered mostly that way can be far off.", "It would be 57% higher without four-phonon scattering, the same with one isotope of each element, and 1% lower by relaxation times, which treat every collision as resisting the flow. Tunnelling between modes gives 15% of it, or 0.12 W/(m K), which is left out of the shares of the heat above. Our own correction for the longest sound waves, which phono3py's mesh samples poorly, gives 15% of the conductivity. In grains of 100 nm, whose walls scatter every phonon, it is 0.61 W/(m K), or 73% as much. That includes 0.12 W/(m K) of tunnelling, which was calculated again with the walls' scattering added to the modes' widths. Of the heat in those grains, tunnelling aside, half is carried below 28 cm⁻¹ and nine tenths below 85, and the lowest three branches carry 56%. With tunnelling, the conductivity within such a grain is 0.54 W/(m K) along a, 0.68 along b and 0.67 along c. Tunnelling isn't calculated again for the mean values without four-phonon scattering and with one isotope of each element, but is held at 0.12 W/(m K).", "By the fitted force constants, the lowest optical mode at Γ is 34 cm⁻¹, with 48% of its kinetic energy on Hg, 20% on Te, 20% on Cu and 11% on Se; and the lowest mode of the waves that double the cell, at the zone-boundary point q = (1, 0, 0), is 26 cm⁻¹, with 60% of its kinetic energy on Hg, 14% on Te and 12% on Se. Under 40 cm⁻¹ the fit can be off by tens of cm⁻¹, and can hide a weak instability. A mode can be low because its atoms are heavy, so these shares needn't show which atom is held most loosely.", "At 600 K its phonons are strongly damped. Heat then also shifts their frequencies, which is left out, and can change the value by a third or more.", "A separate calculation of its harmonic spectrum, by frozen waves, found no imaginary mode at its own wavevectors."]}, "run_times": {"this_property": ["Drawing of randomly displaced supercells: 1 s on 4 vCPUs (AMD EPYC).", "r²SCAN+rVV10 single point, 182 runs: from 19 s (32 atoms, 16 k-points) to 65 s (40 atoms, 36 k-points) on 16 vCPUs, summing to 1.7 h.", "phono3py and FourPhonon, phonon Boltzmann transport with three-phonon scattering and randomly sampled four-phonon processes, after a fit of force constants to given forces (8 atoms, 1,210 three-phonon q-points): 5.4 min on 16 vCPUs (Intel Xeon).", "Together these used 28 vCPU-hours."]}}